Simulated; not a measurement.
{"formula": "SrCO3", "space_group": "Pnma", "property": "point defect", "of": {"defect": "interstitial H"}, "method": {"name": "HSE06 supercell at one k-point, with the atoms held where r²SCAN left them after a search in PBEsol, and corrected for its size", "program": "VASP 6.6.1, with our DFT code for the band gap and the permittivities, and pydefect 0.10.1 for the correction", "known_error": "Hydrogen's levels were 0.09 eV from measured ones on average in eight semiconductors, though in wide gaps it came out deep where a shallow state is also seen."}, "notes": ["Charges from +1 to −1 were calculated, in a supercell of 80 atoms whose images lie 10.3 Å apart. There, at one mean-value k-point, away from Γ, VASP relaxed twelve defect structures with PBEsol, and then, with r²SCAN, the best at each charge that the defect held. A relaxation stops, often at its first step in the second functional, once it is predicted to gain under 4 meV more in the first or 8 meV in the second, and that gain is counted. One that runs out of steps may have up to 50 meV left. The size correction (after Kumagai and Oba) uses a static permittivity of 6.3 to 7.9 by axis.", "Only its likeliest places were calculated, so a lower one may have been missed. Only the nearest neighbours are listed, so longer bonds may be left out.", "The remaining notes are on the crystal's structure and ground state.", "The gap in r²SCAN is typically 20 to 30% too narrow, by our tests."], "caution": "Some of these results are doubtful; see the notes after them.", "structure": {"cell": {"a": 5.987, "b": 5.114, "c": 8.434}, "sites": [["Sr", "4c", 0.2434, 0.25, 0.0837], ["C", "4c", 0.087, 0.25, 0.7416], ["O", "4c", 0.0963, 0.25, 0.5894], ["O", "8d", 0.0876, 0.0321, 0.8183]], "relaxed_in": "r²SCAN", "starting_structure": "a measured one from the Crystallography Open Database"}, "values": {"host_band_gap_eV": 6.44, "stable_charges": [1, -1], "transition_levels": [{"charges": "+1/-1", "above_valence_band_eV": 3.65, "below_conduction_band_eV": 2.79}]}, "ground_state": {"method": "r²SCAN", "program": "our DFT code", "energy_above_hull_meV_per_atom": 0, "magnetic_order": "none"}, "notes_on_the_results": {"notes": ["VASP then ran HSE06 on three of the defect's structures and on the perfect cell, with the atoms held. Those are the states that were stable in r²SCAN or might become so, and the hybrid hasn't tested any other charge. The valence-band top is the perfect cell's highest level, moved by r²SCAN's step from its k-point to the true top, and the gap of 6.4 eV is HSE06's by our DFT code.", "As the Fermi level rises through the gap, the defect's charge goes from +1 to −1. (+1/−1) lies 3.65 eV above the valence-band top and 2.79 eV below the conduction-band bottom. It takes more than one electron at once (negative U), and there the charge 0 lies 1.24 eV higher.", "Counting from the valence-band top, the study from r²SCAN's energies, in the same gap, has (+1/−1) at 3.55 eV.", "At a charge of +1, it has 1 O at 1.10 Å. At a charge of −1, it has 1 C at 1.10 Å.", "HSE06 often makes so wide a gap too narrow, by a few tenths of an eV or, in the widest, by over 2 eV, so levels may lie further from one edge or both than is given, and one just inside the true gap may be missed."]}, "run_times": {"this_property": ["Our DFT code, r²SCAN single point (20 atoms, 36 k-points): 4 s on 4 vCPUs (AMD EPYC).", "Our DFT code, HSE06 single point with band energies (20 atoms, 24 k-points, bands at 1 k-point): 35 s on 16 vCPUs (Intel Xeon).", "Our DFT code, r²SCAN single point with band energies (20 atoms, 90 k-points, bands at 4 k-points): 10 s on 4 vCPUs (AMD EPYC).", "Our DFT code, r²SCAN DFPT Γ-point phonons, permittivity and Born charges with their ground state (20 atoms, 36 k-points, further k-points of its own for the field's response): 32 s on 16 vCPUs (AMD EPYC).", "pydefect, finite-size charge corrections, 14 runs: 2 to 3 s each on 4 vCPUs, summing to 32 s.", "Its runs, timed or not, include those on the perfect crystal, and the semilocal search for the defect's structures."]}}